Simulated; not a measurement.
{"formula": "Bi4SiTe7", "space_group": "P-3m1", "property": "relaxed structure and formation energy", "method": {"name": "r²SCAN+rVV10", "program": "dft", "known_error": "On layered crystals in our tests, it missed measured formation enthalpies by 0.08 eV per atom and volumes by 1.9% on average. Its competing phases and elements may have used one too. Put on one zero, their energies agreed within 0.13 meV per atom in nine of ten, but about one magnetic run in fifty ended in another state."}, "notes": ["A learned potential took the relaxation's first steps, and DFT finished it. No distortion of lower symmetry was looked for, except any that an order of spins or orbitals brings, so the crystal may be unstable against one.", "The hull is built from a list of measured and predicted phases of these elements, in the same method. Most of those were relaxed by a learned potential and then loosely by DFT, which in a few left the potential's cell as it was.", "Without spin–orbit coupling, which lowers free atoms of Tl, Pb, Bi and Po, the cohesive energy is too high.", "A label such as Bi1 counts that element's sites, in the structure's order.", "The formation energy is relative to rhombohedral Bi, diamond Si and trigonal Te.", "Our list of phases has no other structure of this formula, so none was compared.", "Without spin–orbit coupling, the gap in r²SCAN+rVV10 of a compound of Pb, Bi or Po can be far wider than the real one, as it is in PbTe and Bi₂Te₃.", "With spin–orbit coupling a gap in r²SCAN+rVV10 is usually too narrow, so it needn't be nearer the real one than the gap without."], "values": {"formation_energy_eV_per_atom": -0.172, "energy_above_hull_meV_per_atom": 76, "cohesive_energy_eV_per_atom": 2.88, "band_gap_eV": 0.75, "gap_is_direct": true, "least_direct_gap_eV": 0.75, "density_g_per_cm3": 7.34, "volume_Å3_per_atom": 33.14, "magnetic_order": "none", "formation_energy_with_spin_orbit_eV_per_atom": -0.107, "band_gap_with_spin_orbit_eV": 0.0, "states_at_fermi_level_with_spin_orbit_per_eV_per_atom": null, "dimensions_of_bonding": 2, "is_polar": false, "nearest_neighbours_Å": {"Si–Te": 2.95, "Bi–Te": 3.05}, "neighbours": {"Bi1 and Bi2": "6 Te at 3.05 to 3.27 Å [BiTe₆ octahedron, angles 83 to 93°]", "Si": "6 Te at 2.95 Å [SiTe₆ octahedron, angles 85 to 95°]", "Te1": "6 Bi at 3.25 Å", "Te2 and Te3": "3 Bi at 3.05 Å", "Te4": "3 Si at 2.95 Å and 3 Bi at 3.27 Å"}, "lowest_mixture_of_other_formulas": [{"formula": "Bi2Te3", "space_group": "R-3m", "share_of_atoms": 0.694, "formation_energy_eV_per_atom": -0.268, "structure_is_from": "the Materials Project"}, {"formula": "BiSiTe3", "space_group": "R-3", "share_of_atoms": 0.278, "formation_energy_eV_per_atom": -0.221, "structure_is_from": "OQMD"}, {"formula": "Si", "share_of_atoms": 0.028}], "energy_above_that_mixture_meV_per_atom": 76}, "structure": {"cell": {"a": 4.336, "c": 24.426}, "sites": [["Bi", "2d", "1/3", "2/3", 0.1502], ["Bi", "2d", "1/3", "2/3", 0.4154], ["Si", "1a", 0, 0, 0], ["Te", "1b", 0, 0, 0.5], ["Te", "2c", 0, 0, 0.2217], ["Te", "2d", "1/3", "2/3", 0.6559], ["Te", "2d", "1/3", "2/3", 0.936]], "relaxed_in": "r²SCAN+rVV10", "before_relaxation": {"source": "a calculated one from the Alexandria database", "space_group": "P-3m1", "cell": {"a": 4.382, "c": 24.782}, "sites": [["Bi", "2d", "1/3", "2/3", 0.1487], ["Bi", "2d", "1/3", "2/3", 0.4161], ["Si", "1a", 0, 0, 0], ["Te", "1b", 0, 0, 0.5], ["Te", "2c", 0, 0, 0.2197], ["Te", "2d", "1/3", "2/3", 0.6547], ["Te", "2d", "1/3", "2/3", 0.9369]]}}, "notes_on_the_results": {"notes": ["The values with spin–orbit coupling rest on a further run, with no atom moved. All the others leave it out. In our tests on four compounds of Pb, formation energies lay 0.12 eV per atom below measured enthalpies on average without the coupling, and 0.03 below with it. Its states at the Fermi level have no value with spin–orbit coupling, since the mesh of k-points doesn't resolve so few.", "Through its 6 Te, Bi1 shares edges with 6 Bi and 3 Si, and corners with 3 Si. Through its 6 Te, Bi2 shares edges with 9 Bi, and corners with 3 Bi (Bi–Te–Bi 180°). Through its 6 Te, Si shares edges with 6 Bi and 6 Si, and corners with 6 Bi.", "The strongest bonds, judged by their lengths, form layers, and the shortest contact between those is Te–Te at 3.90 Å.", "The relaxed crystal is itself among the listed phases, one built by analogy with a form of Bi₄GeTe₇.", "No moments survive from a start with parallel spins.", "The band gap is direct, at A.", "With spin–orbit coupling any gap is at most 0.03 eV."]}, "run_times": {"relaxation_and_ground_state": ["The learned potential PET-MAD, first guess at the structure, which DFT may not use (12 atoms): 14 s on 4 vCPUs (AMD EPYC).", "r²SCAN+rVV10 single point, 2 runs (12 atoms): 7 s (36 k-points) and 13 s (27 k-points, spin-polarised) on 4 vCPUs (AMD EPYC).", "r²SCAN+rVV10 relaxation, 2 runs (12 atoms): 9 s (144 k-points, 4 steps) and 10 s (98 k-points, 7 steps) on 16 vCPUs.", "r²SCAN+rVV10 single point with band energies (12 atoms, 98 k-points, bands at 39 k-points): 8 s on 16 vCPUs (AMD EPYC).", "r²SCAN+rVV10 single point with band energies (12 atoms, 98 k-points, bands at 3 k-points): 11 s on 4 vCPUs (AMD EPYC).", "r²SCAN+rVV10+SOC single point with band energies (12 atoms, 36 k-points, bands at 8 k-points): 14 s on 16 vCPUs (AMD EPYC).", "r²SCAN+rVV10+SOC single point with density of states (12 atoms, 98 k-points, 784-point k-mesh for the density of states): 3.5 min on 16 vCPUs (AMD EPYC).", "Together these used 70 vCPU-minutes."]}}